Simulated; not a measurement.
{"formula": "MgIn6Br8", "space_group": "R-3", "property": "electric field gradients and quadrupole couplings", "method": {"name": "r²SCAN+rVV10", "program": "dft", "known_error": "In our tests on 74 crystals, 83 quadrupole couplings of various elements lay typically 10% from the measured ones, and within 25% four times in five, though small ones can be far off."}, "notes": ["The gradients are for atoms at rest. Vzz is the tensor's principal value of largest size. A coupling is the size of eQVzz/h, for the isotope's tabulated quadrupole moment Q (Stone, IAEA, INDC(NDS)-0833, 2021). A site's number counts its element's sites in the structure's order.", "Spin–orbit coupling is left out, which can move the gradients at and beside In. In our tests it moved some heavy elements' by next to nothing, and Bi's in Bi₂Se₃ by over half.", "The remaining notes are on the crystal's structure and ground state.", "The gap of a halide in r²SCAN+rVV10 is typically 25 to 35% too narrow, by our tests."], "caution": "The crystal's structure or ground state is in some doubt; see the notes after the results.", "structure": {"cell": {"a": 9.694, "c": 18.17}, "sites": [["Mg", "3a", 0, 0, 0], ["In", "18f", 0.0104, 0.3957, 0.9193], ["Br", "6c", 0, 0, 0.2972], ["Br", "18f", 0.0183, 0.7827, 0.9172]], "relaxed_in": "r²SCAN+rVV10", "starting_structure": "a calculated one from the Alexandria database"}, "values": {"sites": {"Mg": {"Vzz_1e21_V_per_m2": 0.057, "asymmetry": 0.0, "isotope": "25Mg", "quadrupole_coupling_size_MHz": 0.275, "highest_NQR_line_MHz": 0.083}, "In": {"Vzz_1e21_V_per_m2": -4.26, "asymmetry": 0.48, "isotope": "115In", "quadrupole_coupling_size_MHz": 79.5, "highest_NQR_line_MHz": 13.0}, "Br1": {"Vzz_1e21_V_per_m2": -9.06, "asymmetry": 0.0, "Vzz_axis": "along c", "isotope": "79Br", "quadrupole_coupling_size_MHz": 67.6, "highest_NQR_line_MHz": 33.8}, "Br2": {"Vzz_1e21_V_per_m2": -6.54, "asymmetry": 0.77, "Vzz_axis": "at 73° to its shortest bond (to Mg)", "isotope": "79Br", "quadrupole_coupling_size_MHz": 48.9, "highest_NQR_line_MHz": 26.7}}}, "ground_state": {"method": "r²SCAN+rVV10", "program": "dft", "energy_above_hull_meV_per_atom": 45, "magnetic_order": "none"}, "notes_on_the_results": {"notes": ["By Löwdin's projections, Br1's p orbital along the axis of Vzz holds 1.86 electrons, and the two across it 1.74 each on average; Br2's p orbital along the axis of Vzz holds 1.85 electrons, and the two across it 1.80 each on average. These counts move charge from anions to cations, so they compare only between sites with like neighbours, and to about 0.03 electron. In our tests an imbalance of under 0.2 electron followed the gradient poorly.", "The remaining notes are on the crystal's structure and ground state.", "The crystal's relaxation moved far from the starting structure."]}, "run_times": {"this_property": ["r²SCAN+rVV10 single point with electric field gradients (15 atoms, 80 k-points): 11 s on 16 vCPUs (Intel Xeon).", "r²SCAN+rVV10 single point (15 atoms, 80 k-points): 9 s on 16 vCPUs (Intel Xeon).", "Together these used 5.3 vCPU-minutes."]}}